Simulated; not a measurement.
{"formula": "ZnSiAsP", "space_group": "I2_12_12_1", "property": "shifts of the vibrations at Γ with pressure", "method": {"name": "harmonic modes at Γ, from force constants by perturbation theory in r²SCAN, in cells with 2% less and more volume, with the shape and atoms relaxed", "program": "The DFT code, with our own scripts for the modes and their slopes", "known_error": "In our tests on 14 insulators without moments, half of 62 measured slopes, all under 10 cm⁻¹ per GPa, were met within 0.4, and nine in ten within 1.1."}, "notes": ["A Grüneisen parameter is −d ln ν/d ln V, and a slope is that times the frequency over the bulk modulus, both at zero pressure and 0 K.", "In our tests, two codes' Grüneisen parameters differed by up to 0.15 for lines above 170 cm⁻¹, and mostly by up to 0.4 for those from 90 to 150, and none under 90 was compared. For a line near 90 cm⁻¹ that pressure softens fast, they were −5.9 and −4.4.", "Polar modes are taken at their transverse frequencies.", "The remaining notes are on the crystal's structure and ground state.", "The gap in r²SCAN is typically 20 to 30% too narrow, by our tests."], "structure": {"cell": {"a": 5.471, "b": 5.509, "c": 10.694}, "sites": [["Zn", "4c", 0, 0.25, 0.1175], ["Si", "4c", 0, 0.25, 0.6213], ["As", "4a", 0.26, 0, 0.25], ["P", "4b", 0.25, 0.5197, 0]], "relaxed_in": "r²SCAN", "starting_structure": "a calculated one from the Materials Project"}, "values": {"highest_mode_slope_cm-1_per_GPa": 7.6, "highest_mode_gruneisen_parameter": 1.38, "least_gruneisen_parameter_of_modes_from_50_cm-1": -0.8, "modes": [{"frequency_cm-1": 93, "symmetry": "B2", "allowed_in": "Raman and infrared", "gruneisen_parameter": -0.8, "slope_cm-1_per_GPa": -0.9, "kinetic_energy_and_motion": "Zn 61%, As 21%"}, {"frequency_cm-1": 97, "symmetry": "B3", "allowed_in": "Raman and infrared", "gruneisen_parameter": -0.6, "slope_cm-1_per_GPa": -0.6, "kinetic_energy_and_motion": "Zn 66%, As 17%"}, {"frequency_cm-1": 122, "symmetry": "A", "allowed_in": "Raman", "gruneisen_parameter": 0.4, "slope_cm-1_per_GPa": 0.6, "kinetic_energy_and_motion": "Zn 69%, As 22%"}, {"frequency_cm-1": 128, "symmetry": "B1", "allowed_in": "Raman and infrared", "gruneisen_parameter": 0.3, "slope_cm-1_per_GPa": 0.5, "kinetic_energy_and_motion": "Zn 39%, As 35%, Si 20%"}, {"frequency_cm-1": 143, "symmetry": "B2", "allowed_in": "Raman and infrared", "gruneisen_parameter": 0.2, "slope_cm-1_per_GPa": 0.3, "kinetic_energy_and_motion": "As 59%, Zn 25%"}, {"frequency_cm-1": 180, "symmetry": "B3", "allowed_in": "Raman and infrared", "gruneisen_parameter": 0.52, "slope_cm-1_per_GPa": 1.1, "kinetic_energy_and_motion": "Zn 40%, P 30%, Si 29%"}, {"frequency_cm-1": 219, "symmetry": "B3", "allowed_in": "Raman and infrared", "gruneisen_parameter": 0.98, "slope_cm-1_per_GPa": 2.5, "kinetic_energy_and_motion": "Zn 43%, As 30%, Si 15%"}, {"frequency_cm-1": 227, "symmetry": "A", "allowed_in": "Raman", "gruneisen_parameter": 1.26, "slope_cm-1_per_GPa": 3.4, "kinetic_energy_and_motion": "As 75%, Zn 21%"}, {"frequency_cm-1": 229, "symmetry": "B1", "allowed_in": "Raman and infrared", "gruneisen_parameter": 1.3, "slope_cm-1_per_GPa": 3.5, "kinetic_energy_and_motion": "As 76%, Zn 19%"}, {"frequency_cm-1": 239, "symmetry": "B2", "allowed_in": "Raman and infrared", "gruneisen_parameter": 1.66, "slope_cm-1_per_GPa": 4.7, "kinetic_energy_and_motion": "As 52%, Zn 44%"}, {"frequency_cm-1": 245, "symmetry": "B2", "allowed_in": "Raman and infrared", "gruneisen_parameter": 1.5, "slope_cm-1_per_GPa": 4.3, "kinetic_energy_and_motion": "Zn 36%, P 32%, Si 23%"}, {"frequency_cm-1": 292, "symmetry": "B1", "allowed_in": "Raman and infrared", "gruneisen_parameter": 1.21, "slope_cm-1_per_GPa": 4.2, "kinetic_energy_and_motion": "As 46%, P 37%, Si 17%"}, {"frequency_cm-1": 313, "symmetry": "B3", "allowed_in": "Raman and infrared", "gruneisen_parameter": 1.67, "slope_cm-1_per_GPa": 6.2, "kinetic_energy_and_motion": "P 80%, Zn 19%"}, {"frequency_cm-1": 327, "symmetry": "B1", "allowed_in": "Raman and infrared", "gruneisen_parameter": 1.19, "slope_cm-1_per_GPa": 4.6, "kinetic_energy_and_motion": "P 87%"}, {"frequency_cm-1": 328, "symmetry": "A", "allowed_in": "Raman", "gruneisen_parameter": 0.94, "slope_cm-1_per_GPa": 3.6, "kinetic_energy_and_motion": "P 70%, Si 20%"}, {"frequency_cm-1": 398, "symmetry": "B2", "allowed_in": "Raman and infrared", "gruneisen_parameter": 1.38, "slope_cm-1_per_GPa": 6.5, "kinetic_energy_and_motion": "Si 78%, As 20%; stretches Si–As"}, {"frequency_cm-1": 399, "symmetry": "B3", "allowed_in": "Raman and infrared", "gruneisen_parameter": 1.13, "slope_cm-1_per_GPa": 5.3, "kinetic_energy_and_motion": "Si 84%; stretches Si–As"}, {"frequency_cm-1": 429, "symmetry": "A", "allowed_in": "Raman", "gruneisen_parameter": 1.31, "slope_cm-1_per_GPa": 6.6, "kinetic_energy_and_motion": "Si 74%, P 23%; stretches Si–P and Si–As"}, {"frequency_cm-1": 446, "symmetry": "B1", "allowed_in": "Raman and infrared", "gruneisen_parameter": 1.34, "slope_cm-1_per_GPa": 7.0, "kinetic_energy_and_motion": "P 49%, Si 47%; stretches Si–P"}, {"frequency_cm-1": 450, "symmetry": "B2", "allowed_in": "Raman and infrared", "gruneisen_parameter": 1.19, "slope_cm-1_per_GPa": 6.3, "kinetic_energy_and_motion": "Si 62%, P 36%; stretches Si–P"}, {"frequency_cm-1": 464, "symmetry": "B3", "allowed_in": "Raman and infrared", "gruneisen_parameter": 1.38, "slope_cm-1_per_GPa": 7.6, "kinetic_energy_and_motion": "Si 53%, P 46%; stretches Si–P"}], "bulk_modulus_GPa": 85, "percent_change_of_axes_for_1_percent_of_volume": {"a": 0.34, "b": 0.34, "c": 0.32}}, "ground_state": {"method": "r²SCAN", "program": "dft", "energy_above_hull_meV_per_atom": 8, "magnetic_order": "none"}, "notes_on_the_results": {"notes": ["A separate calculation of its harmonic spectrum, by frozen waves, found no imaginary mode at its own wavevectors."]}, "run_times": {"this_property": ["r²SCAN relaxation in a fixed cell, 6 runs (8 atoms, 245 k-points): from 9 s (1 step) to 15 s (5 steps) on 16 vCPUs (AMD EPYC), summing to 72 s.", "r²SCAN DFPT Γ-point phonons with their ground state, 3 runs (8 atoms, 128 k-points): 18 to 21 s each on 16 vCPUs (AMD EPYC), summing to 59 s.", "Together these used 35 vCPU-minutes."]}}